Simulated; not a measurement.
{"material": "amorphous SiO₂/largely crystalline HfO₂ with an oxide layer of 75% Mg and 25% Ba", "family": "dipole layers between amorphous silica and largely crystalline hafnia", "design": {"dopant": "Mg", "codopant": "Ba", "share": 25}, "added_cations_1e14_per_cm2": {"Ba": 1.81, "Mg": 5.44}, "method": "Learned potentials made this structure. NEP89 quenched the two films, and PET-MAD relaxed them, and then, with every mass set to 25 u, melted the middle of the stack at 5000 K, held it at 3200 K for 4.5 ps, cooled it to 1400 K in 9 ps and then to 100 K, and relaxed it. r²SCAN at 500 eV (PAW, Γ point, dipole correction) then relaxed it for up to 12 steps, towards 0.12 eV/Å. Atoms tagged 0 stayed where the potentials put them, and those tagged 2 moved as one body. The undoped stacks' and crystalline oxides' values were calculated beforehand in the DFT code, with the same PAW files. A threshold shift is the vacuum step of a blank, which is the same stack with a layer of HfO₂, less this stack's.", "check_against_measurements": "This method missed its check: for six elements, differences between mean shifts were 0.32 V off, where 0.25 was allowed and predicting no change gives 0.44. That supports a large change's direction, and not its size. The other quantities are unchecked. No measured shift was compared for Ba.", "limits": "There is no silicon channel, gate metal or fixed charge, and the layer was put at the interface by hand. The potentials have no explicit long-range electrostatics. PET-MAD's energies favour large dipoles more than r²SCAN's do, so it probably exaggerates differences between layers. The slab's free faces can set its gap. The melt's height is fixed by an assumed volume for each oxide, which the added thickness mostly repeats.", "note": "This is one small glass. Its step scatters from glass to glass by 0.6 to 1.2 V, depending on the layer, so only the mean of many is a prediction. A state's shares are as the DFT code divides it among the atoms, and another division would give other shares.", "zero_of_the_shifts": "The blank only adds HfO₂ to HfO₂, which should shift nothing, yet its vacuum step lies 0.26 ± 0.05 V from that of the stack with no layer, for an unknown cause. So the zero of these shifts is unsure by about that much, and those from the blank were mostly more negative than the measured ones.", "threshold_shift_of_all_cells_V": {"mean": -0.705, "standard_error": 0.079, "cells": 128, "mean_from_the_stack_with_no_layer": -0.441}, "r2SCAN": {"vacuum_step_hafnia_less_silica_eV": -1.262, "slab_gap_eV": 3.283, "highest_filled_state_shares": {"O": 0.96, "Si": 0.0, "Hf": 0.02, "Mg": 0.02, "Ba": 0.0}, "lowest_empty_state_shares": {"O": 0.44, "Si": 0.0, "Hf": 0.55, "Mg": 0.0, "Ba": 0.01}, "threshold_shift_V": 0.172, "largest_force_left_eV_per_angstrom": 0.115, "dopants": {"Ba": {"effective_coordination_number": 5.11, "oxygen_bond_angstrom": 2.622, "share_of_its_oxygens_on_Si": 0.0, "share_of_its_oxygens_on_Hf": 1.0}, "Mg": {"effective_coordination_number": 4.34, "oxygen_bond_angstrom": 2.024, "share_of_its_oxygens_on_Si": 0.32, "share_of_its_oxygens_on_Hf": 0.74}}, "Si_O_Si_bridges": 45, "oxygens_on_one_Si": 6, "O_O_bonds": 0}, "structure_from_the_learned_potentials": {"cell_angstrom": [10.5, 10.5, 29.0], "elements": "O O O Si O O Si Si O O O O O O Si O O Si Si O O O Si O O Si Si Si Si O O O Si Si O O O O O O O O O Si O Si O O O O O O Si Si Si O Si O Si O Si O O Si O Si Si O O O O O O O Hf Hf O O O Hf O O O Hf O Hf Hf O O O O Hf O Hf O O Hf O Hf O Hf O O Hf O Hf O O O O O O Hf O O O O Hf Hf Hf O O O O O Hf O Hf O O O Hf Hf Hf O O Hf O Hf O O O O O Mg Ba O O Ba Mg O O Mg O Mg Mg Mg O O O", "tags": "0101010001001100011110011111000000101000011100110011001110000000111100112121111221111222211111112111122221221222211122112221111212112112212211211111111111111111", "positions_angstrom": [[1.491, 1.993, 8.975], [2.245, 4.193, 10.56], [9.067, 2.102, 5.47], [5.804, 9.543, 10.956], [9.126, 8.83, 7.627], [2.934, 8.864, 12.738], [10.117, 4.784, 8.351], [3.852, 3.66, 6.638], [1.049, 8.034, 7.694], [5.361, 8.134, 10.281], [8.272, 7.332, 5.627], [5.706, 0.946, 8.196], [7.519, 2.144, 9.887], [0.31, 10.143, 9.141], [5.2, 6.271, 7.253], [8.322, 10.027, 5.432], [3.523, 3.583, 8.198], [0.732, 0.95, 9.933], [2.143, 4.604, 12.154], [0.511, 4.57, 12.411], [8.754, 8.898, 12.21], [2.605, 4.09, 5.726], [10.39, 8.672, 8.63], [1.841, 0.509, 11.077], [2.644, 6.145, 12.336], [8.526, 2.147, 11.149], [8.678, 10.309, 13.05], [9.707, 4.823, 11.502], [1.323, 4.971, 6.101], [8.034, 4.657, 5.823], [4.728, 7.453, 6.247], [4.507, 6.543, 8.7], [7.152, 0.854, 8.948], [3.943, 8.838, 6.543], [2.693, 7.787, 10.31], [4.949, 4.838, 6.549], [10.075, 4.77, 9.934], [9.481, 3.463, 7.647], [6.614, 1.457, 5.751], [8.233, 0.871, 7.728], [0.058, 4.29, 5.361], [7.041, 10.115, 9.994], [2.866, 3.745, 13.316], [4.017, 7.918, 9.38], [1.112, 4.947, 7.729], [1.286, 8.006, 6.081], [10.011, 1.688, 10.67], [3.745, 2.253, 10.406], [4.82, 10.1, 6.116], [6.773, 6.34, 7.514], [8.597, 3.662, 11.773], [9.873, 7.854, 9.923], [9.26, 3.594, 6.03], [5.319, 1.043, 6.606], [2.704, 3.065, 9.473], [4.332, 5.699, 15.042], [3.478, 0.902, 11.218], [9.29, 6.03, 7.712], [9.034, 8.709, 6.002], [0.013, 8.662, 5.353], [8.076, 6.075, 6.63], [2.578, 8.879, 5.693], [1.52, 6.485, 5.604], [8.101, 0.973, 6.106], [6.0, 9.536, 12.529], [2.316, 7.672, 11.894], [9.705, 7.774, 11.529], [0.696, 7.91, 12.129], [3.565, 8.89, 8.122], [4.25, 2.17, 6.21], [4.452, 10.368, 10.529], [8.041, 1.078, 12.249], [6.956, 5.414, 22.94], [1.78, 0.218, 14.957], [4.244, 5.651, 23.04], [2.803, 8.842, 18.985], [4.691, 8.2, 18.421], [1.45, 10.412, 19.534], [1.189, 4.926, 16.206], [4.361, 1.748, 23.08], [8.268, 0.299, 23.082], [1.788, 7.179, 19.798], [5.512, 3.167, 19.357], [8.255, 7.258, 16.789], [3.553, 5.451, 17.768], [7.026, 7.341, 22.254], [1.462, 3.607, 21.471], [5.323, 7.364, 23.473], [0.042, 3.531, 23.06], [3.718, 3.083, 16.244], [10.28, 9.275, 16.241], [1.467, 5.766, 17.981], [10.247, 0.189, 13.386], [10.201, 0.59, 15.446], [8.298, 1.413, 20.803], [2.189, 7.541, 17.314], [9.619, 9.121, 22.876], [10.017, 6.708, 18.108], [3.9, 3.549, 18.314], [7.622, 9.124, 17.554], [7.382, 1.994, 18.928], [8.085, 8.099, 23.647], [8.372, 6.224, 21.109], [9.235, 5.15, 22.634], [5.752, 1.997, 21.647], [0.655, 2.251, 18.588], [2.775, 2.157, 21.998], [4.955, 5.438, 21.226], [6.701, 2.036, 17.097], [2.39, 5.063, 22.477], [3.039, 0.04, 23.24], [8.544, 9.054, 21.165], [6.446, 3.919, 21.492], [4.788, 0.824, 15.182], [3.381, 9.471, 20.902], [2.045, 4.014, 19.489], [10.318, 6.81, 23.12], [4.234, 8.978, 22.71], [6.93, 1.586, 15.228], [6.46, 8.666, 19.018], [4.692, 3.698, 23.555], [5.552, 0.058, 23.2], [8.079, 3.338, 22.538], [6.192, 2.963, 14.082], [7.502, 6.784, 18.686], [8.982, 5.438, 19.35], [2.865, 9.991, 17.377], [9.446, 1.843, 22.417], [7.814, 3.878, 19.855], [0.267, 0.393, 23.027], [0.888, 1.868, 16.606], [3.009, 1.147, 16.354], [6.888, 0.158, 21.574], [4.38, 7.068, 16.406], [9.319, 1.445, 18.358], [2.938, 7.391, 22.936], [1.748, 0.261, 21.506], [3.748, 8.494, 15.273], [1.354, 6.868, 21.728], [5.859, 8.812, 21.307], [0.42, 1.95, 20.814], [0.044, 5.169, 20.956], [0.896, 8.837, 21.843], [6.393, 7.158, 16.12], [2.829, 4.545, 15.221], [9.829, 9.351, 18.937], [9.07, 6.29, 11.868], [8.66, 5.575, 15.838], [6.655, 5.463, 14.046], [1.691, 10.387, 13.032], [8.938, 2.264, 15.4], [6.515, 0.154, 19.494], [4.336, 2.435, 13.9], [2.765, 1.91, 18.326], [1.874, 8.908, 15.95], [4.482, 9.688, 13.848], [9.862, 4.009, 16.128], [3.593, 0.97, 12.807], [8.039, 10.377, 14.548], [10.21, 4.073, 18.276]]}, "structure_after_r2SCAN": {"cell_angstrom": [10.5, 10.5, 29.0], "elements": "O O O Si O O Si Si O O O O O O Si O O Si Si O O O Si O O Si Si Si Si O O O Si Si O O O O O O O O O Si O Si O O O O O O Si Si Si O Si O Si O Si O O Si O Si Si O O O O O O O Hf Hf O O O Hf O O O Hf O Hf Hf O O O O Hf O Hf O O Hf O Hf O Hf O O Hf O Hf O O O O O O Hf O O O O Hf Hf Hf O O O O O Hf O Hf O O O Hf Hf Hf O O Hf O Hf O O O O O Mg Ba O O Ba Mg O O Mg O Mg Mg Mg O O O", "tags": "0101010001001100011110011111000000101000011100110011001110000000111100112121111221111222211111112111122221221222211122112221111212112112212211211111111111111111", "positions_angstrom": [[1.491, 1.993, 8.975], [2.273, 4.172, 10.537], [9.067, 2.102, 5.47], [5.873, 9.502, 10.91], [9.126, 8.83, 7.627], [3.01, 8.791, 12.702], [10.117, 4.784, 8.351], [3.852, 3.66, 6.638], [1.049, 8.034, 7.694], [5.377, 8.101, 10.263], [8.272, 7.332, 5.627], [5.706, 0.946, 8.196], [7.529, 2.104, 9.938], [0.311, 10.136, 9.141], [5.2, 6.271, 7.253], [8.322, 10.027, 5.432], [3.523, 3.583, 8.198], [0.773, 0.927, 9.933], [2.218, 4.546, 12.136], [0.587, 4.517, 12.411], [8.845, 8.823, 12.177], [2.605, 4.09, 5.726], [10.39, 8.672, 8.63], [1.92, 0.471, 11.026], [2.738, 6.078, 12.307], [8.574, 2.08, 11.178], [8.827, 10.215, 13.033], [9.776, 4.753, 11.508], [1.323, 4.971, 6.101], [8.034, 4.657, 5.823], [4.728, 7.453, 6.247], [4.507, 6.543, 8.7], [7.152, 0.854, 8.948], [3.943, 8.838, 6.543], [2.7, 7.755, 10.288], [4.949, 4.838, 6.549], [10.103, 4.726, 9.933], [9.481, 3.463, 7.647], [6.614, 1.457, 5.751], [8.233, 0.871, 7.728], [0.058, 4.29, 5.361], [7.096, 10.063, 9.931], [2.971, 3.644, 13.238], [4.023, 7.914, 9.375], [1.112, 4.947, 7.729], [1.286, 8.006, 6.081], [10.053, 1.647, 10.678], [3.783, 2.228, 10.355], [4.82, 10.1, 6.116], [6.773, 6.34, 7.514], [8.674, 3.593, 11.8], [9.921, 7.809, 9.907], [9.26, 3.594, 6.03], [5.319, 1.043, 6.606], [2.715, 3.043, 9.461], [4.516, 5.559, 14.909], [3.557, 0.873, 11.163], [9.29, 6.03, 7.712], [9.034, 8.709, 6.002], [0.013, 8.662, 5.353], [8.076, 6.075, 6.63], [2.578, 8.879, 5.693], [1.52, 6.485, 5.604], [8.101, 0.973, 6.106], [6.093, 9.486, 12.469], [2.375, 7.598, 11.877], [9.776, 7.69, 11.51], [0.759, 7.782, 12.123], [3.565, 8.89, 8.122], [4.25, 2.17, 6.21], [4.537, 10.35, 10.468], [8.136, 0.991, 12.276], [7.23, 5.259, 22.818], [1.982, 0.11, 14.879], [4.518, 5.496, 22.918], [3.05, 8.689, 18.858], [4.926, 8.043, 18.296], [1.692, 10.26, 19.415], [1.392, 4.806, 16.107], [4.635, 1.594, 22.957], [8.542, 0.145, 22.96], [2.028, 7.023, 19.673], [5.755, 3.02, 19.234], [8.451, 7.056, 16.684], [3.782, 5.313, 17.638], [7.3, 7.187, 22.132], [1.736, 3.452, 21.349], [5.597, 7.209, 23.351], [0.316, 3.377, 22.937], [3.947, 2.953, 16.12], [10.53, 9.17, 16.17], [1.692, 5.627, 17.876], [10.4, 0.093, 13.32], [10.413, 0.482, 15.403], [8.579, 1.253, 20.673], [2.407, 7.406, 17.201], [9.893, 8.967, 22.753], [10.224, 6.55, 17.979], [4.145, 3.416, 18.197], [7.85, 8.923, 17.432], [7.628, 1.819, 18.81], [8.359, 7.945, 23.524], [8.645, 6.069, 20.987], [9.508, 4.996, 22.512], [6.025, 1.843, 21.524], [0.903, 2.098, 18.481], [3.049, 2.003, 21.876], [5.228, 5.284, 21.103], [6.928, 1.88, 16.992], [2.664, 4.909, 22.355], [3.313, -0.114, 23.117], [8.817, 8.9, 21.043], [6.72, 3.765, 21.37], [4.992, 0.691, 15.079], [3.651, 9.315, 20.77], [2.302, 3.873, 19.362], [10.592, 6.656, 22.998], [4.508, 8.823, 22.587], [7.119, 1.449, 15.122], [6.693, 8.49, 18.901], [4.966, 3.544, 23.432], [5.826, -0.096, 23.078], [8.353, 3.184, 22.416], [6.379, 2.845, 13.999], [7.702, 6.586, 18.575], [9.217, 5.269, 19.24], [3.115, 9.847, 17.258], [9.72, 1.688, 22.294], [8.07, 3.7, 19.734], [0.54, 0.239, 22.905], [1.135, 1.769, 16.5], [3.231, 1.013, 16.27], [7.162, 0.004, 21.452], [4.591, 6.907, 16.286], [9.572, 1.27, 18.2], [3.211, 7.237, 22.813], [2.022, 0.107, 21.384], [3.964, 8.345, 15.172], [1.628, 6.714, 21.606], [6.133, 8.658, 21.184], [0.688, 1.803, 20.691], [0.306, 5.006, 20.833], [1.17, 8.683, 21.72], [6.596, 6.966, 16.003], [3.016, 4.419, 15.139], [10.077, 9.18, 18.813], [9.125, 6.215, 11.86], [8.877, 5.422, 15.666], [6.844, 5.329, 13.904], [1.831, 10.347, 12.977], [9.142, 2.134, 15.284], [6.786, -0.01, 19.37], [4.51, 2.346, 13.854], [3.02, 1.765, 18.227], [2.104, 8.773, 15.835], [4.614, 9.587, 13.788], [10.07, 3.877, 16.023], [3.7, 0.918, 12.746], [8.21, 10.214, 14.53], [10.451, 3.913, 18.178]]}, "run_times": ["melt and quench of 2 cells with the learned potential PET-MAD, 64 runs (160 atoms): 1,922 to 4,741 s each on 4 vCPUs (AMD EPYC, Intel Xeon).", "r²SCAN relaxation, 128 runs (160 atoms): 96 to 1,049 s each on 16 vCPUs (AMD EPYC, Intel Xeon).", "HSE06 single point, 4 runs (160 atoms): 416 to 700 s each on 16 vCPUs (AMD EPYC, Intel Xeon)."]}